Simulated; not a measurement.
{"formula": "BaPdHfSe3", "space_group": "Cmcm", "property": "orbital make-up of the electronic states", "method": {"name": "r²SCAN, with Löwdin's projections of the states", "program": "our DFT code", "known_error": "In our tests on 61 crystals, our DFT code and VASP agreed within 0.05 eV on a centre and 1 point on a share nine times in ten, but another choice of orbitals often changes a share by 10 to 60% of itself, and typically moves a centre by 0.1 eV, or by 0.3 for an early metal's d and 0.7 for a metal's p."}, "notes": ["Our DFT code projects the states on free atoms' orbitals, made orthogonal by Löwdin's method, and our own script averages over energy, so counts and shares are approximate.", "A shell's centre is the mean energy of the middle 80% of its filled states, over all its element's atoms, and its marks are the means around their 10% and 90% points. Its count includes its share of the bonds, so a formally empty shell has one too.", "Energies are from the valence-band top, and states are counted down to −12 eV, or −17 for Ba 5p, Hf 5d and Se 4p. A shell may have gaps between its marks, so its centre is a mean and needn't be a level. Weight in a distant band can pull a mark far out, and the centre too.", "The shares of the highest filled and the lowest empty state are means over any states that are degenerate with them. Those within 0.3 eV can differ, since a flatter band nearby can outweigh that state.", "The rest of the states lies in shells that aren't named, such as most elements' outer s, or in no orbital, as between the atoms. Most metals' empty p shells aren't projected on, so their neighbours' counts and shares take in part of that weight.", "The empty d shell of Ba is projected on for the shares, and not for the counts.", "The d shell of Ba is wide enough to take in part of the neighbours' states, so its weight in the filled states can be too high.", "These states are calculated without spin–orbit coupling, which would split Ba 5p, Hf 5d and Se 4p."], "caution": "The crystal's structure or ground state is in some doubt; see the notes after the results.", "values": {"filled_shells": {"Ba 5p": {"electrons_per_atom": 6.0, "centre_eV": -13.95, "lower_mark_eV": -14.9, "upper_mark_eV": -13.3}, "Pd 4d": {"electrons_per_atom": 9.3, "centre_eV": -2.77, "lower_mark_eV": -4.8, "upper_mark_eV": -1.0}, "Hf 5d": {"electrons_per_atom": 2.7, "centre_eV": null, "lower_mark_eV": null, "upper_mark_eV": -1.4}, "Se 4p": {"electrons_per_atom": 4.8, "centre_eV": -3.97, "lower_mark_eV": -5.7, "upper_mark_eV": -1.3}}, "shares_within_0.3_eV_of_the_valence_band_top_percent": {"Se 4p": 50, "Pd 4d": 39, "Ba 5d": 5, "Hf 5d": 5, "the rest": 2}, "shares_within_0.3_eV_of_the_conduction_band_bottom_percent": {"Hf 5d": 64, "Se 4p": 11, "Ba 5d": 9, "Pd 4d": 8, "the rest": 9}, "shares_of_the_highest_filled_state_percent": {"Se 4p": 59, "Pd 4d": 34, "Ba 5d": 6, "the rest": 1}, "shares_of_the_lowest_empty_state_percent": {"Hf 5d": 69, "Ba 5d": 17, "Pd 4d": 5, "Se 4p": 2, "the rest": 7}}, "structure": {"cell": {"a": 4.011, "b": 14.12, "c": 10.19}, "sites": [["Ba", "4c", 0, 0.2482, 0.25], ["Pd", "4c", 0, 0.5396, 0.25], ["Hf", "4a", 0, 0, 0], ["Se", "4c", 0, 0.9271, 0.25], ["Se", "8f", 0, 0.369, 0.5388]], "relaxed_in": "r²SCAN", "starting_structure": "a calculated one from the Alexandria database"}, "ground_state": {"method": "r²SCAN", "program": "our DFT code", "energy_above_hull_meV_per_atom": 98, "magnetic_order": "none"}, "notes_on_the_results": {"notes": ["Part of Hf 5d lies far down, among the s bands, which pull its lower mark down to −10.5 eV, and can pull its centre too, which comes out at −4.04 eV, so neither is given as a value.", "The highest energy at which Ba 5p holds most of the states is −13.66 eV, with no empty range between that and the next filled states.", "The remaining notes are on the crystal's structure and ground state.", "In r²SCAN, a gap as narrow as this crystal's is often half the real one, or less."]}, "run_times": {"this_property": ["Our DFT code, r²SCAN single point with density of states, 2 runs (12 atoms, 192 k-points, 1,176-point k-mesh for the density of states): 39 to 49 s each on 16 vCPUs (AMD EPYC).", "Of these, the runs added for the analysis of the shells (methods run: r²SCAN) used 13 vCPU-minutes.", "Of these, the runs added for the analysis of the band edges (methods run: r²SCAN) used 10 vCPU-minutes.", "A calculation may also rest on runs that weren't added for it."]}}